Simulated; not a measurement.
{"property": "formation energy and charge levels of a defect in a 2D semiconductor or insulator", "host": "monolayer HfSe₂ (1T)", "formula": "HfSe2", "defect": "an interstitial of Ni inside the layer", "symbol": "Ni_i", "series": ["Interstitials in monolayer HfSe₂, with what is put in changing", "Monolayers with Ni as an interstitial, with the host changing"], "method": "Plane-wave PAW DFT in our DFT code, on a free-standing monolayer that repeats only in its plane, with no symmetry and no vibrations. r²SCAN+rVV10 made 71 rough relaxations in a cell of 36 sites at one k-point, from different sites, remade bonds, random moves and net spins, and from the lowest neutral shapes among 120 relaxations in a learned potential. The search had no starts from the learned potential PET-MAD. In 3,051 other cases its starts gave a neutral form over 0.1 eV (4% of a typical gap) below the other first starts' in 1.0%, and such a form of another defect in 2.4%. That test covered only neutral states. r²SCAN+rVV10 relaxed the lowest few at each charge in the main cell of 108 sites at Γ, and HSE06, which has no dispersion here, relaxed the lowest few of those, and each charge's shape at the next. r²SCAN+rVV10 also tried HSE06's lowest. rev-vdW-DF2 relaxed only r²SCAN+rVV10's lowest, or failing that HSE06's. Each of these three functionals has its own lattice, which is held. Forces were brought under 0.025 eV/Å. The charges from −2 to +2 were tried. The screened hybrid is a single point on HSE06's structure. It is r²SCAN with a share of exact exchange that follows the sheet's calculated screening, from 8% at short range to 100% at long range. Spin–orbit coupling is only in the values that name it, which are single points with any moment along the normal. Each listed charge's lowest state in the main cell was tested by our DFT code's search for lower electronic states. A charged cell is corrected to a lone defect by our own form of the dielectric-slab correction (after Komsa and others, Phys. Rev. X 4, 031044), with r²SCAN+rVV10's static polarisabilities and the far atoms' potentials.", "lab_check_and_known_error": "This kind missed its lab check for levels, sites and ionisation energies, and passed it for the type of doping. The levels were measured by tunnelling in Mo and W dichalcogenides on substrates, while these sheets are free, and are themselves uncertain by 0.1 to 0.35 eV. With spin–orbit shifts added, HSE06's one-electron levels missed 21 measured depths by 0.30 eV on average (14% of the gap, against a mark of 10%), mostly by being shallower, and ordered 87% of clearly different pairs rightly. Its charge transition levels missed 12 by 0.29 eV (15%), the screened hybrid's by 0.27 (14%), and both ordered only 55% rightly. HSE06 had the measured type of doping in 24 of 26 cases, and the site, shape or spin in 10 of 14, some of them measured on thicker crystals, and two hosts' ionisation energies missed by 3% on average. Before doubtful measurements were set aside those were 25 of 29, 10 of 15 and, for three hosts, 6%. No formation energy was checked against a measurement. In r²SCAN+rVV10, and mostly in Mo and W dichalcogenides, a cell about twice as large moved formation energies and levels by 0.02 eV on average (under 1% of the mean energy or gap), though a shallow carrier's can move by 0.2. In that functional VASP repeated 49 formation energies to 0.02 eV on average (0.7% of their mean size), and 99 levels to under 0.01 eV (0.3% of the gap). In 59 cases from across this kind, a search with three times the starts found an HSE06 state that was over 0.1 eV lower (4% of a typical gap) at 10 of 195 charges, by up to 0.85 eV, though at none in a Mo or W dichalcogenide.", "definitions": "A defect counts as named while its guests stay near their sites and no other atom leaves its own by most of a bond. Other defects of the same atoms, such as swaps, weren't searched in full. Charge transition levels are thermodynamic, between the lowest shapes and spins found at each charge, and include the weakly screened energy of charging a sheet in vacuum. Of the band gaps, only the screened hybrid's and G₀W₀'s have that energy too, so a level just beyond another method's edge (a negative depth) can be inside a free sheet's gap. The screened hybrid's depths can be a few tenths of an eV too large, as its gap is mostly wider than G₀W₀'s and lacks spin–orbit coupling. A substrate or a dielectric would narrow the gap, and make donors and acceptors shallower. A carrier spreads over the cell if its mean weight on the outer half of the atoms is over 60% of that on all. A charge that is only such a carrier isn't counted, and a method that doesn't hold a charge has no value for its levels. A defect that is positive at mid-gap acts as a donor, and one that is negative as an acceptor, while a neutral one may still be a deep trap. There two charges are given where a level lies within 0.1 eV, and a neutral defect's spread carrier counts as given up. The screening length is 2π times the in-plane polarisability. One-electron levels are Kohn–Sham eigenvalues above that method's valence band, aligned by the far atoms with no charge correction. They're among the ten bands on either side of the last filled one, less those that spread over the cell. Without spin or spin–orbit coupling each holds two electrons. HSE06's solid reservoirs have r²SCAN+rVV10's cells, which are scaled to its own minimum unless they hold layers, chains or molecules. In a limit that is rich in one of the host's elements, the monolayer sets the other's, and no further compound is considered. A method in which the monolayer is unstable against its elements has no such limits. Heights count from the bent sheet, and nearest atoms are in Å from the defect's middle, with z along the normal. Moments are Hirshfeld's. A small v is a vacancy.", "notes": ["The functionals differ over magnetic metals, and HSE06 suits them least, so formation energies from metallic Ni are less sure, though the levels don't rest on that. In HSE06, r²SCAN+rVV10 and rev-vdW-DF2 that metal has 0.9, 0.7 and 0.6 μB, and a cohesion of 3.4, 4.8 and 4.9 eV an atom.", "At the charge +2, HSE06 didn't hold a further hole at the defect.", "At the charge -1, r²SCAN+rVV10 didn't hold a further electron at the defect.", "At the charge -2, r²SCAN+rVV10 didn't hold a further electron at the defect."], "host_values": {"lattice_constants_Å": {"HSE06": [3.771], "r²SCAN+rVV10": [3.755], "rev-vdW-DF2": [3.75]}, "bonds_in_HSE06_Å": {"Hf–Se": [2.68]}, "band_gap_eV": {"HSE06": 1.36, "screened hybrid": 2.06, "r²SCAN+rVV10": 0.95, "rev-vdW-DF2": 0.57, "r²SCAN+rVV10 with spin–orbit coupling": 0.78, "G₀W₀ from r²SCAN, on HSE06's structure": 2.03}, "valence_band_from_the_vacuum_eV": {"HSE06": -6.14, "screened hybrid": -6.49, "r²SCAN+rVV10": -5.9, "rev-vdW-DF2": -5.69, "r²SCAN+rVV10 with spin–orbit coupling": -5.71}, "static_screening_length_in_r²SCAN+rVV10_Å": 133.8, "formation_energy_eV_per_formula_unit": {"HSE06": -4.65, "r²SCAN+rVV10": -4.4, "rev-vdW-DF2": -3.82}}, "formation_energy_when_neutral_eV": {"from fcc Ni": {"HSE06": 0.65, "r²SCAN+rVV10": 0.81, "rev-vdW-DF2": 0.64}}, "energy_released_as_the_free_neutral_atom_joins_the_sheet_eV": {"HSE06": 2.72, "r²SCAN+rVV10": 4.04, "rev-vdW-DF2": 4.23}, "charge_with_the_Fermi_level_at_mid_gap": {"HSE06": "+1", "screened hybrid": "0", "r²SCAN+rVV10": "0", "rev-vdW-DF2": "0"}, "charges_stable_within_the_gap": {"HSE06": [1, 0], "screened hybrid": [1, 0]}, "charge_transition_levels": [{"transition": "(+1/0)", "from_the_vacuum_eV": {"HSE06": -5.35, "screened hybrid": -5.62, "r²SCAN+rVV10": -5.73, "r²SCAN+rVV10 with spin–orbit coupling": -5.72}, "above_the_valence_band_eV": {"HSE06": 0.79, "screened hybrid": 0.88, "r²SCAN+rVV10": 0.16, "r²SCAN+rVV10 with spin–orbit coupling": -0.01}, "below_the_conduction_band_eV": {"HSE06": 0.58, "screened hybrid": 1.18, "r²SCAN+rVV10": 0.79, "r²SCAN+rVV10 with spin–orbit coupling": 0.79}}], "agreement_of_the_methods": "HSE06, r²SCAN+rVV10 and rev-vdW-DF2 agree on the sign of the formation energy from the elements, and span 0.17 eV, or 21% of the largest. HSE06, screened hybrid, r²SCAN+rVV10 and rev-vdW-DF2 disagree on its charge at mid-gap. From the vacuum, the 3 functionals' (+1/0) levels span 0.38 eV, or 28% of HSE06's gap.", "states": [{"charge": 1, "method": "HSE06", "net_spin_μB": 1, "structure": "One Ni lies 1.27 Å from the sheet's middle plane, in line with a site of Se on the sheet's far side along the normal, with 4 Se at 2.34 (×3) and 2.57 Å and 3 Hf at 2.69 Å.", "largest_moments_μB": ["Ni 0.90", "Se 0.08"], "Bader_charges_e": ["Ni +0.18"], "one_electron_levels_in_the_gap_eV": {"HSE06": [], "r²SCAN+rVV10 with spin–orbit coupling": ["0.32: empty"]}, "charge_correction_eV": 0.45, "nearest_atoms": ["Ni 0.00 0.00 -1.37", "Se 2.00 -1.16 -1.70", "Se -2.01 -1.16 -1.70", "Se 0.00 2.32 -1.70", "Se 0.00 0.00 1.19", "Hf 2.05 1.19 -0.10", "Hf 0.00 -2.37 -0.10", "Hf -2.06 1.19 -0.11"]}, {"charge": 0, "method": "HSE06", "net_spin_μB": 0, "structure": "One Ni lies 1.02 Å from the sheet's middle plane, in line with a site of Se on the sheet's far side along the normal, with 4 Se at 2.35 (×3) and 2.46 Å and 3 Hf at 2.54 Å.", "Bader_charges_e": ["Ni -0.16"], "one_electron_levels_in_the_gap_eV": {"HSE06": [], "r²SCAN+rVV10 with spin–orbit coupling": []}, "nearest_atoms": ["Ni 0.00 0.00 -1.06", "Se 1.97 -1.13 -1.65", "Se -1.97 -1.13 -1.65", "Se 0.00 2.27 -1.65", "Se 0.00 0.00 1.39", "Hf 2.00 1.16 -0.01", "Hf 0.00 -2.32 -0.01", "Hf -2.01 1.16 -0.01"], "next_states_found": [{"higher_by_eV": {"HSE06": 0.33}, "net_spin_μB": 2, "structure": "One Ni lies 1.27 Å from the sheet's middle plane, in line with a site of Se on the sheet's far side along the normal, with 4 Se at 2.34 (×3) and 2.59 Å and 3 Hf at 2.69 Å."}]}], "run_times": ["r²SCAN+rVV10 single point in our DFT code (36 atoms): 17 s on 4 vCPUs (AMD EPYC).", "r²SCAN+rVV10 rough relaxations of the search, up to eight in turn, in our DFT code, 15 runs (37 atoms): 42 to 1,474 s each on 4 vCPUs (AMD EPYC 9755).", "relaxations with a learned potential, and not DFT (37 atoms): 2 s on one shared H100.", "r²SCAN+rVV10 single point in our DFT code, 4 runs (108 to 109 atoms): 53 to 270 s each on 16 vCPUs (AMD EPYC, AMD EPYC 9755, Intel Xeon 6975P-C).", "r²SCAN+rVV10 relaxation in our DFT code, 7 runs (109 atoms): 201 to 552 s each on 16 vCPUs (AMD EPYC 9755, Intel Xeon 6975P-C).", "HSE06 single point in our DFT code (108 atoms): 14 s on one H200.", "HSE06 relaxation in our DFT code, 8 runs (109 atoms): 16 to 38 s each on one H100.", "HSE06 search for a lower electronic state in our DFT code, 2 runs (109 atoms): 60 to 74 s each on one H100.", "r²SCAN+rVV10 search for a lower electronic state in our DFT code, 2 runs (109 atoms): 685 to 1,211 s each on 16 vCPUs (AMD EPYC 9755).", "screened hybrid single point in our DFT code (108 atoms): 35 s on one H200.", "screened hybrid single point with a search for a lower electronic state in our DFT code, 2 runs (109 atoms): 73 to 146 s each on one H100.", "rev-vdW-DF2 single point in our DFT code (108 atoms): 38 s on 16 vCPUs (AMD EPYC).", "rev-vdW-DF2 relaxation with a search for a lower electronic state in our DFT code, 2 runs (109 atoms): 226 to 590 s each on 16 vCPUs (AMD EPYC 9755).", "r²SCAN+rVV10 spin–orbit single point in our DFT code (108 atoms): 21 s on one H100.", "r²SCAN+rVV10 spin–orbit single point with a search for a lower electronic state in our DFT code, 2 runs (109 atoms): 28 to 53 s each on one H100."]}